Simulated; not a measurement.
{"fragment": "Rh(CH2CHCH2)(CH2CHCH)", "formula": "RhC6H9", "face": "Rh(211)", "about": "Part of a network of reactions for the thermal atomic layer deposition of Rh on itself. The slab was cut from the crystal at rev-vdW-DF2's lattice (a = 3.811 Å), and is 8.4 Å thick, with its lowest 50% of atoms held. It has (111) terraces three atoms wide, between (100) steps. In rev-vdW-DF2's tests of this slab with Cl, CO and an adatom, a finer k-mesh than the energies' moved an energy of adsorption by up to 0.02 eV (1.3%), a wider cell (where the site was the same) by 0.006 eV (0.4%), and more held layers by 0.03 eV (1.7%), where the percentages are of those energies' mean size. The clean slab has no moment in rev-vdW-DF2, but r²SCAN+rVV10 has a magnetic state that is 2 meV an atom lower, which isn't used.", "method": "Plane-wave PAW DFT. rev-vdW-DF2 made the structures and vibrations, from starts that learned potentials proposed, and r²SCAN+rVV10, optB88-vdW and RPBE are single points on those structures. optB88-vdW is close kin to rev-vdW-DF2, so their agreement shows little, and RPBE has no dispersion, so it binds large fragments too weakly. A star marks what is adsorbed. Each fragment is alone in its cell on a clean face, where a film that grows is crowded and rough. Energies are electronic, with no zero-point energy unless they say so. The slab is Rh72, with its lowest 36 atoms held, in a cell of 1.07 nm² by 25 Å, with a dipole correction. Its k-mesh is 2×2 shifted for structures and 3×3 for energies, which are extrapolated from a Gaussian smearing of 0.2 eV. Each energy had a search for lower electronic states. rev-vdW-DF2's also tested for a magnet, and the other methods have spin only where it found one. Free molecules and solids were relaxed in rev-vdW-DF2 too, in cells and meshes of their own, and each method has one cutoff for them and the slab. Atoms count as bonded within 1.22 times the sum of their covalent radii plus 0.1 Å, and hollows of different stacking aren't told apart. Wavenumbers are with the slab held still, so by the reduced mass the stretch of a bond to one of its atoms is too low, by up to about half where that atom is much the lighter.", "search": "The learned potential PET-MAD relaxed 112 starts, which were made by docking it at random sites. It then tried 96 changes to the lowest. Another learned potential relaxed 144 more starts. DFT relaxed 5 of the proposed structures.", "known_errors": ["Against 9 binding energies of H, O and small molecules on Ru, Rh and Ir, derived from measurements, the mean absolute error was 0.33 eV (29% of the mean size) in rev-vdW-DF2, 0.49 (43%) in r²SCAN+rVV10, 0.33 (29%) in optB88-vdW and 0.29 (25%) in RPBE. In rev-vdW-DF2, all of them were too strong. RPBE's error is mostly that of NH₃ and two alkanes, which it binds too weakly or not at all. In rev-vdW-DF2, 7 differences between them of over 0.2 eV (0.61 on average) were 25% off, and 100% had the right sign. So rev-vdW-DF2 missed our pass mark (0.2 eV and 25%, with differences under 50% off and 85% right in sign). Trends between faces are barely tested. No measured case had a halogen, a precursor or a large ligand, or was on Mo or a compound.", "In all 26 whole reactions that were checked against tabulated enthalpies (of metal halides, carbonyls and RuO₄), all four methods put the way from the gaseous precursor to the film too far uphill, by a mean 1.6 to 1.9 eV a molecule (47% to 57% of the mean size). Their spread doesn't show this error, and how it's shared among the steps is unknown.", "A random 75 early fragments were searched again, about three times as hard and from another seed. In rev-vdW-DF2 that found a state over 0.1 eV lower (3% of a mean formation energy) in 6 of them, by at most 0.8 eV. The larger ones among them had had about 50 to 65 starts on PET-MAD, where later ones have 112."], "first_starts_that_became_something_else_on_PET-MAD": {"Rh(CH2CHCH)* + CH2CHCH2*": 6, "Rh(CH2CHCH2)(CH2CHC)* + H*": 2, "Rh(CH2CHCH)2* + H*": 1, "RhH(CH2CCH2)(CH2CHCH)*": 1, "others": 1}, "formation_energy_eV": {"reaction": "Rh(solid) + 6 CH4(g) → Rh(CH2CHCH2)(CH2CHCH)* + 7.5 H2(g)", "rev-vdW-DF2": 3.9, "r²SCAN+rVV10": 4.15, "optB88-vdW": 4.02, "RPBE": 6.3, "range": "2.40 eV, 52% of their mean size (0.25 eV without RPBE)", "signs": "agree"}, "in_rev-vdW-DF2": {"bonded": "Rh to 5 Rh; C to 1 Rh (×2); H to 1 Rh (×2); C to 2 Rh (×2)", "bonds_to_the_slab_Å": {"Rh1–Rh(s)": [2.63, 2.64, 2.65, 2.71, 2.74], "C2–Rh(s)": [2.1], "H3–Rh(s)": [2.01], "C10–Rh(s)": [2.08, 2.35], "C12–Rh(s)": [2.18], "C14–Rh(s)": [2.2, 2.31], "H15–Rh(s)": [1.96]}, "own_bonds_Å": {"Rh1–C5": 2.24, "C2–C5": 1.47, "Rh1–C7": 2.15, "C5–C7": 1.41, "Rh1–C10": 2.19, "C10–C12": 1.46, "C12–C14": 1.44, "C14–H15": 1.14}, "bader_charge_e": -0.36, "bader_charges_e": {"Rh1": 0.22, "C2": -0.15, "C5": -0.06, "C7": -0.11, "C10": -0.31, "C12": -0.07, "C14": -0.19}, "work_function_eV": {"clean": 5.15, "with_it": 4.35}, "d_band_centre_of_the_bonded_atoms_when_clean_eV": -1.72, "largest_move_of_a_slab_atom_Å": 0.09, "wavenumbers_cm-1": "62 91 118 131 144 154 172 185 280 329 340 388 393 413 417 467 502 586 616 706 709 834 872 893 913 921 947 965 1026 1068 1127 1149 1150 1206 1300 1322 1355 1387 1461 2503 2525 2648 2968 3003 3009 3019 3058 3098", "poses_and_their_eV_above_it_on_the_structures_mesh": [["Rh to 5 Rh; C to 1 Rh (×2); H to 1 Rh (×2); C to 2 Rh (×2)", 0.0], ["Rh to 5 Rh; C to 1 Rh; C to 2 Rh (×2); H to 1 Rh", 0.08], ["Rh to 5 Rh; C to 2 Rh; C to 1 Rh (×4)", 0.22], ["Rh to 5 Rh; C to 1 Rh (×5)", 0.31], ["Rh to 5 Rh; C to 1 Rh (×4)", 0.35]], "structure_Å": "Rh1 0.00 0.00 0.85; C2 0.71 -2.81 1.86; H3 1.59 -3.53 1.90; H4 -0.07 -3.19 2.54; C5 1.16 -1.43 2.12; H6 2.20 -1.21 1.87; C7 0.44 -0.49 2.89; H8 0.97 0.34 3.36; H9 -0.49 -0.79 3.39; C10 0.31 2.16 1.05; H11 -0.81 2.28 1.20; C12 1.08 3.11 1.83; H13 0.54 3.75 2.54; C14 2.53 3.17 1.84; H15 3.05 2.15 1.81; H16 3.00 3.85 2.56; Rh(s) -1.07 0.83 -1.41; Rh(s) 1.07 -0.87 -1.41; Rh(s) 1.34 1.66 -0.68; Rh(s) -0.36 -2.60 0.08; Rh(s) -2.43 -0.87 0.04; Rh(s) 1.71 -4.26 0.03; Rh(s) -0.73 3.38 -0.66; Rh(s) 1.73 4.23 0.09; Rh(s) 3.82 2.49 0.05"}, "run_times": ["a search for a fragment's poses with the learned potential PET-MAD (88 atoms): 1,849 s on 16 vCPUs (Intel Xeon).", "relaxations with a learned potential, and not DFT (88 atoms): 27 s on one shared H100.", "rev-vdW-DF2 relaxation of a slab, 6 runs (72 to 88 atoms): 34 to 616 s each on 16 vCPUs (AMD EPYC, Intel Xeon).", "rev-vdW-DF2 single point on a slab, with a search for lower electronic states, 4 runs (72 to 88 atoms): 25 to 364 s each on 16 vCPUs (AMD EPYC).", "r²SCAN+rVV10 single point on a slab, with a search for lower electronic states, 2 runs (72 to 88 atoms): 122 to 136 s each on 16 vCPUs (AMD EPYC).", "optB88-vdW single point on a slab, with a search for lower electronic states, 2 runs (72 to 88 atoms): 38 to 55 s each on 16 vCPUs (AMD EPYC).", "RPBE single point on a slab, with a search for lower electronic states, 2 runs (72 to 88 atoms): 29 to 44 s each on 16 vCPUs (AMD EPYC).", "rev-vdW-DF2 force constants of an adsorbate by finite differences in the DFT code, 3 runs (88 atoms): 589 to 1,304 s each on 16 vCPUs (AMD EPYC, Intel Xeon)."]}